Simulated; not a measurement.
{"formula": "V2MoPd9", "space_group": "P4/mmm", "property": "altermagnetism and spin splitting", "method": {"name": "r²SCAN", "program": "dft", "known_error": "Its classing of a given order agreed with a second analysis for all 137 antiferromagnets in our tests, so it is as sure as the calculated order and structure."}, "notes": ["In the calculated order, spins are opposed in all of the V–V pairs at 3.77 Å and in all of the Mo–Mo pairs at 3.91 Å. The real crystal's pattern can be another.", "The remaining notes are on the crystal's structure and ground state.", "r²SCAN can give a metal moments that are too large, or that the real one lacks, and can choose the wrong order."], "values": {"is_altermagnet": false, "largest_spin_moment_within_a_sphere_μB": 1.92}, "structure": {"cell": {"a": 3.911, "c": 11.612}, "sites": [["V", "2g", 0, 0, 0.3379], ["Mo", "1a", 0, 0, 0], ["Pd", "1c", 0.5, 0.5, 0], ["Pd", "2e", 0, 0.5, 0.5], ["Pd", "2h", 0.5, 0.5, 0.3331], ["Pd", "4i", 0, 0.5, 0.1672]], "relaxed_in": "r²SCAN", "starting_structure": "a calculated one from the Alexandria database"}, "ground_state": {"method": "r²SCAN", "program": "dft", "energy_above_hull_meV_per_atom": 38, "magnetic_order": "antiferromagnetic"}, "notes_on_the_results": {"notes": ["It isn't an altermagnet, since a translation takes one spin's atoms to the other's, which makes the two spins' bands the same at every k-point. None of the orders that were searched is one."]}}